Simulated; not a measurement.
{"formula": "Mg3PdO2(BO3)2", "space_group": "C2/m", "property": "band gap", "method": {"name": "HSE06, without phonons or spin–orbit coupling, but for the values that name the coupling", "program": "dft", "known_error": "We have no test on such crystals, and in our tests on nine compounds of Pd, Pt or Ir without moments, none an oxide, fluoride or chloride, HSE06 missed the measured gap by 0.3 eV on average, either way."}, "notes": ["If this gap lies between the filled and the empty d levels of Pd, excitations within that shell can absorb light far below it.", "HSE06's band edges were sought on its k-mesh, at points where the ground state's bands lie at or near their edges, and where its own levels pointed to a narrower gap. So a place that symmetry doesn't fix is usually taken from those bands, and is only rough.", "Coordinates of k are in the reciprocal axes of the conventional cell."], "values": {"band_gap_eV": 2.93, "gap_type": "indirect", "valence_top_at": "Γ", "conduction_bottom_at": "near k = (0, 0.39, 0)", "least_direct_gap_eV": 3.07, "least_direct_gap_at": "zone-boundary point k = (1, 0, −0.5)", "band_gap_with_spin_orbit_eV": 2.93}, "structure": {"cell": {"a": 16.832, "b": 3.09, "c": 5.203, "beta": 90.39}, "sites": [["Mg", "2a", 0, 0, 0], ["Mg", "4i", 0.1847, 0, 0.3356], ["Pd", "2d", 0, 0.5, 0.5], ["B", "4i", 0.3508, 0, 0.1585], ["O", "4i", 0.0591, 0, 0.3428], ["O", "4i", 0.3086, 0, 0.3801], ["O", "4i", 0.3227, 0, 0.9169], ["O", "4i", 0.4362, 0, 0.1715]], "relaxed_in": "r²SCAN", "starting_structure": "a guess, made by putting other elements into another crystal's structure, and relaxing or resizing it with learned potentials"}, "ground_state": {"method": "r²SCAN", "program": "dft", "energy_above_hull_meV_per_atom": 0, "band_gap_eV": 1.93, "magnetic_order": "none"}, "notes_on_the_results": {"notes": ["Spin–orbit coupling doesn't change the gap in r²SCAN on this structure, and so is taken not to change HSE06's."]}, "run_times": {"this_property": ["HSE06 single point with band energies (14 atoms, 100 k-points, bands at 9 k-points): 30 s on 16 vCPUs (AMD EPYC).", "r²SCAN+SOC single point with band energies (14 atoms, 80 k-points, with a search for the band edges over many further k-points): 13 s on 16 vCPUs (AMD EPYC).", "Together these used 11 vCPU-minutes.", "Of these, the runs added for a study of the band edges with spin–orbit coupling (methods run: r²SCAN+SOC) used 3.5 vCPU-minutes.", "A calculation may also rest on runs that weren't added for it."]}}